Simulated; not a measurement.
{"formula": "KCu4S3", "space_group": "P4/mmm", "property": "surface energy and work function", "of": {"face": "(0 0 1)", "termination": "half a plane of K, with S at 1.92 Å beneath it as cut"}, "method": {"name": "r²SCAN on a slab", "program": "dft", "known_error": "In our r²SCAN tests, work functions were 0.2 eV too low on average and up to 0.7 (37 faces of 16 crystals), and five elements' mean surface energies within 21% of measurement; compounds' are untested."}, "notes": ["The surface stress is rough: in our test on one face of a metal, it went from 0.8 to 1.9 N/m with the mesh and the thickness.", "The cut leaves half of one plane on each side, and a face that ends in a whole plane can have very different values.", "The cut breaks 27.0 K–S (3.33 Å) bonds per nm², for the two new faces together.", "The slab is bare and stoichiometric. A learned potential (PET-OMat) chose its cut and starting positions, from which r²SCAN relaxed it. A reconstruction may have been missed, and no other thickness was tried."], "caution": "Some of these results are doubtful; see the notes after them.", "values": {"surface_energy_J_per_m2": 0.37, "work_function_eV": 1.69, "tensile_surface_stress_averaged_over_directions_N_per_m": -0.1, "outer_atoms_move_out_from_slab_middle_A": {"K": -0.43}}, "structure": {"cell": {"a": 3.849, "c": 9.335}, "sites": [["K", "1a", 0, 0, 0], ["Cu", "4i", 0, 0.5, 0.3402], ["S", "1b", 0, 0, 0.5], ["S", "2h", 0.5, 0.5, 0.2062]], "relaxed_in": "r²SCAN", "starting_structure": "a calculated one from the Materials Project", "slab": {"atoms": 32, "thickness_A": 18.7, "surface_cell": {"a": 5.44, "b": 5.44, "gamma": 90.0}}}, "ground_state": {"method": "r²SCAN", "program": "dft", "energy_above_hull_meV_per_atom": 3, "magnetic_order": "none"}, "notes_on_the_results": {"notes": ["The atoms of so soft a crystal can stay where the learned potential left them, with forces under the limit, so the outer atoms' moves are unsure."]}, "run_times": {"this_property": ["The learned potential PET-OMat, first guess at the structure, which DFT may not use (8 atoms): 10 s on 4 vCPUs (Intel Xeon).", "The learned potential PET-OMat, screening and relaxations of candidate slabs, 3 runs (at most 112 atoms): from 33 s (1 face) to 9.6 min (13 faces) on 16 vCPUs (AMD EPYC), summing to 11 min.", "r²SCAN relaxation in a fixed cell, 2 runs (32 atoms, cell with vacuum): 82 s (49 k-points, 3 steps) and 2.6 min (30 k-points, 5 steps) on 4 vCPUs (Intel Xeon 6975P-C).", "r²SCAN relaxation in a fixed cell (24 atoms, 40 k-points, cell with vacuum, 5 steps): 51 s on 16 vCPUs (Intel Xeon).", "r²SCAN single point, 5 runs: from 42 s (16 atoms, 700 k-points) to 4.5 min (32 atoms, 75 k-points, cell with vacuum) on 4 vCPUs (Intel Xeon), summing to 9.3 min.", "r²SCAN single point (24 atoms, 90 k-points, cell with vacuum): 66 s on 16 vCPUs (AMD EPYC).", "Together these used 4.4 vCPU-hours.", "These runs were for 3 cuts of its faces together."]}}